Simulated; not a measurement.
{"formula": "La2Ni4GaSb3", "space_group": "P-4m2", "property": "band gap", "method": {"name": "HSE06, without phonons or spin–orbit coupling, but for the values that name the coupling", "program": "dft", "known_error": "In our tests HSE06 closed several narrow gaps, of up to 0.3 eV, and an optical one of 0.75 eV. A zero can also be false where the real crystal has a lower symmetry."}, "structure": {"cell": {"a": 4.367, "c": 10.151}, "sites": [["La", "2g", 0, 0.5, 0.2478], ["Ni", "1a", 0, 0, 0], ["Ni", "1b", 0.5, 0.5, 0], ["Ni", "2g", 0, 0.5, 0.6204], ["Ga", "1c", 0.5, 0.5, 0.5], ["Sb", "1d", 0, 0, 0.5], ["Sb", "2g", 0, 0.5, 0.8705]], "relaxed_in": "r²SCAN", "starting_structure": "a calculated one from the Alexandria database"}, "values": {"band_gap_eV": 0.0, "band_gap_with_spin_orbit_eV": 0.0}, "ground_state": {"method": "r²SCAN", "program": "dft", "energy_above_hull_meV_per_atom": 26, "band_gap_eV": 0.0, "band_gap_with_spin_orbit_eV": 0.0, "magnetic_order": "none"}, "notes_on_the_results": {"notes": ["When HSE06 is made self-consistent with spin–orbit coupling, there is still no gap."]}, "run_times": {"this_property": ["HSE06 single point with band energies (10 atoms, 72 k-points, bands at 6 k-points): 2.4 min on 16 vCPUs (AMD EPYC).", "r²SCAN+SOC single point with band energies (10 atoms, 144 k-points, with a search for the band edges): 7.0 min on 16 vCPUs (Intel Xeon).", "HSE06+SOC single point with band energies (10 atoms, 72 k-points, bands at 2 k-points): 10 min on 32 vCPUs (AMD EPYC).", "Together these used 8.0 vCPU-hours."]}}